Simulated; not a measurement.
{"formula": "Lu5Ge3", "space_group": "P6_3/mcm", "property": "a structure, formation energy and energy above competing phases from up to four learned potentials", "method": {"name": "a look by learned potentials, starting from the crystal as relaxed in r²SCAN", "program": "UPET 0.3.1; MACE 0.3.16; ASE 3.30", "run_in": "the learned potential PET-MAD", "as_run": ["Learned potentials relaxed the crystal again, with its symmetry kept, so the structure and all values here come from their relaxations and not from DFT's. They give no moments and no gap. This is PET-MAD's structure."], "in_general": "Up to four learned potentials, and not DFT, relax the crystal, its elements and its likeliest competing phases: PET-MAD 1.6 and PET-OMATPES, which learned r²SCAN, and PET-OMat and MACE-MPA-0, which learned PBE. The first that suits it gives the values. None has dispersion or tells magnetic orders apart. For nine in ten dense, nonmagnetic crystals, volume was within 1% of r²SCAN's, and energy above competing phases within 25 meV per atom. ASE relaxes each structure, and our own scripts compare their energies. A gas is taken as a solid, with a fixed correction to r²SCAN's gas in the potentials that learned that functional."}, "notes": ["potential | learned from | space group | volume (Å³ per atom) | formation energy (eV per atom) | height above the lowest mixture (meV per atom)", "Fixed settings of the potentials' relaxations of a crystal and its competing phases, unless a run says otherwise: BFGS moves the atoms and the cell together, in steps of up to 0.15 Å, until the forces are under 0.003 eV/Å or ten energies in a row lie within 0.04 meV per atom. It stops after 300 steps, or fewer in a cell of over 20 atoms, and has then settled only if its energy moved by under 2 meV per atom in the last fifth of those steps."], "structure": {"cell": {"a": 8.242, "c": 6.189}, "sites": [["Lu", "4d", "1/3", "2/3", 0], ["Lu", "6g", 0.2412, 0, 0.25], ["Ge", "6g", 0.6065, 0, 0.25]], "relaxed_in": "r²SCAN", "starting_structure": "a calculated one from the Materials Project"}, "values": {"volume_in_a_learned_potential_at_its_own_relaxed_structure_in_Å³_per_atom": 22.72, "formation_energy_in_a_learned_potential_at_its_own_relaxed_structures_in_eV_per_atom": -0.837, "energy_above_competing_phases_in_a_learned_potential_at_its_own_relaxed_structures_in_meV_per_atom": -33}, "notes_on_the_results": {"notes": ["Learned potentials relaxed the crystal again, with its symmetry kept, so the structure and all values here come from their relaxations and not from DFT's. They give no moments and no gap. This is PET-MAD's structure.", "Relaxed Lu₅Ge₃: space group P6_3/mcm, 16 atoms in the primitive cell, 22.72 Å³ per atom, 9.98 g/cm³", "{\"group\": \"P6_3/mcm\", \"cell\": {\"a\": 8.257, \"c\": 6.156}, \"sites\": [[\"Lu\", \"4d\", \"1/3\", \"2/3\", 0], [\"Lu\", \"6g\", 0.2411, 0, 0.25], [\"Ge\", \"6g\", 0.6079, 0, 0.25]]}", "Neighbours: Lu1 has 6 Ge at 2.97 Å and 8 Lu (2 at 3.08 and 6 at 3.55 Å). Lu2 has 5 Ge (2 at 2.83, 1 at 3.03 and 2 at 3.32 Å) and 10 Lu (2 at 3.45, 4 at 3.55 and 4 at 3.67 Å). Ge has 9 Lu at 2.83 to 3.32 Å. The shortest Ge–Ge distance is 3.56 Å.", "PET-MAD | r²SCAN | P6_3/mcm | 22.72 | −0.837 | −33", "PET-OMATPES | r²SCAN | P6_3/mcm | 22.73 | −0.901 | −70", "PET-OMat | PBE | P6_3/mcm | 23.18 | −0.793 | −73", "MACE-MPA-0 | PBE | P6_3/mcm | 23.49 | −0.805 | −87", "Each potential's energies are on its own scale. It relaxed the elements too, and the listed phases that were likeliest to compete: 3 compounds of other formulas. In PET-MAD the energy above these competing phases is −33 meV per atom, which is the height above the mixture.", "In PET-MAD, PET-OMATPES and PET-OMat, the lowest mixture is 88% Lu₄Ge₃ (structure by analogy, space group I-43d) and 12% elemental Lu (space group P6_3/mmc), by atoms. In MACE-MPA-0, it is 70% Lu₄Ge₃ (structure by analogy, space group I-43d) and 30% Lu₃Ge (structure by analogy, space group P4_2/n), by atoms.", "Relaxing the crystal took 10 steps in PET-MAD, 10 steps in PET-OMATPES (from PET-MAD's result), 10 steps in PET-OMat and 10 steps in MACE-MPA-0."]}, "run_times": {"this_calculation": ["The learned potentials MACE-MPA-0, PET-MAD, PET-OMat and PET-OMATPES, relaxation in each, 8 runs: from 21 s (16 atoms) to 48 s (32 atoms) on 4 vCPUs (AMD EPYC), summing to 4.4 min."]}}